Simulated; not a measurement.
{"formula": "URu3B2", "space_group": "P6/mmm", "property": "Mössbauer parameters", "of": {"nucleus": "99Ru"}, "method": {"name": "r²SCAN", "program": "dft", "known_error": "In our tests its isomer shifts missed 11 measured ones by 0.06 mm/s on average, of a range of 1.9."}, "notes": ["The parameters are for atoms at rest. Velocities are for the γ ray of 89.4 keV. The coupling is eQVzz, for the excited level's tabulated quadrupole moment Q of +231 mb (Stone, IAEA, INDC(NDS)-0833, 2021).", "The hyperfine field rests on the calculated magnetic order, leaves out its orbital and dipolar parts, which can be as large, and isn't given as a value. In our tests on two oxides, with parallel spins, it was 0.9 and 2.9 times the measured one.", "The isomer shift is against Ru metal, from the density at the nucleus by a straight line that is fitted to the measured shifts of 11 sites. Four of those are complex ions, which we calculated in salts of our own choice. We haven't compared this nucleus's calculated couplings with measured ones.", "Spin–orbit coupling is left out, which can move the gradients at and beside U. In our tests it moved some heavy elements' by next to nothing, and Bi's in Bi₂Se₃ by over half.", "The gradients are those of the magnetic state, whose order, uneven filling of the orbitals or slight distortion can give a site a gradient or an asymmetry that the structure's symmetry forbids.", "Where the asymmetry is near 1, the signs and Vzz's axis say little.", "The remaining notes are on the crystal's structure and ground state.", "A partly filled 5f shell has several states in r²SCAN, and a calculation can end in one that is up to 0.1 eV per atom above the lowest, with another gap and another ranking of the magnetic orders. In our tests, r²SCAN's volumes for metals with moments on uranium ran from 4% too small to 7% too large.", "DFT can miss strong correlation in the 5f bands of uranium, so the real states at the Fermi level may be quite different.", "r²SCAN can give a metal moments that are too large, or that the real one lacks, and can choose the wrong order."], "caution": "The crystal's structure or ground state is in some doubt; see the notes after the results.", "structure": {"cell": {"a": 5.472, "c": 2.982}, "sites": [["U", "1a", 0, 0, 0], ["Ru", "3g", 0.5, 0, 0.5], ["B", "2c", "1/3", "2/3", 0]], "relaxed_in": "r²SCAN", "starting_structure": "a calculated one from the Materials Project"}, "values": {"sites": {"Ru": {"isomer_shift_mm_per_s": -0.14, "quadrupole_coupling_mm_per_s": -0.47, "Vzz_1e21_V_per_m2": -6.09, "asymmetry": 0.96, "Vzz_axis": "at right angles to c", "contact_hyperfine_field_T": null}}}, "ground_state": {"method": "r²SCAN", "program": "dft", "energy_above_hull_meV_per_atom": 0, "magnetic_order": "ferromagnetic"}, "notes_on_the_results": {"notes": ["At Ru the calculation gives a contact hyperfine field of +0.1 T, counted as positive along the crystal's net spin moment.", "By Löwdin's projections, Ru's d orbitals hold 7.16 electrons, and dxy + dx²−y² − (dxz + dyz)/2 − dz² is +0.18, with z along the axis of Vzz. These counts move charge from anions to cations, so they compare only between sites with like neighbours, and to about 0.03 electron. A positive imbalance makes Vzz more positive, but uneven p orbitals, which aren't counted, often outweigh it.", "The remaining notes are on the crystal's structure and ground state.", "The ground state's moments on uranium are the spins alone, without the orbital moments that spin–orbit coupling brings. The real moments on uranium, and their order, may be quite different, and in many such metals they vanish.", "Spin–orbit coupling takes the ground state's density of states at the Fermi level from 0.54 to 0.43 per eV per atom."]}, "run_times": {"this_property": ["r²SCAN single point with electric field gradients (6 atoms, 6,075 k-points, spin-polarised): 37 s on 16 vCPUs (AMD EPYC).", "r²SCAN single point with electric field gradients (6 atoms, 3,024 k-points, spin-polarised): 66 s on 4 vCPUs (AMD EPYC).", "r²SCAN single point (6 atoms, 1,700 k-points, spin-polarised): 37 s on 4 vCPUs (AMD EPYC).", "Together these used 17 vCPU-minutes."]}}